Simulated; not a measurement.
{"series": "On MgCl₂(10-14), one Mg atom takes one HCOO after another", "what_changes": "their number", "about": "These values are gathered from the members' own records, and the series may have further members that aren't given here. A pair of members is compared in the methods that have both. The methods disagree on it if two put it in opposite orders, each by more than any stated margin, and it's otherwise too close to tell if one is within that margin. Signs are counted likewise. A percentage is null where the mean size is within the margin. Agreement between methods doesn't show that they're right.", "quantities": [{"quantity": "the energy to take up the last ligand from its acid, in eV", "methods_and_checks": ["A model of a step in thermal atomic layer etching. Materials and reagents are varied systematically, so this pair needn't be a known or workable etch. Each value is the energy of its equation's right side less the left, so a large positive one is a very unfavourable step. What isn't in square brackets is a gas. Each gas is the one written molecule, though some would condense or form dimers, as those of Al and Ga do strongly. Plane-wave PAW DFT, with no zero-point terms. Learned potentials proposed the structures, r²SCAN+rVV10 converged them, and any other method is a single point on those. RPBE has no dispersion term, so can put a state that dispersion binds, as it does a large adsorbed molecule, far too high. This sort missed our check against the temperatures at which chlorosilanes and TiCl₄ begin to etch fluoride powders, which tests only an order. Over 17 cases, the energy of an atom's whole removal from one flat face in r²SCAN+rVV10 put 28 of 38 like pairs (74%) in the measured order, where the mark was 75% and chance gives 50%. Those cases rest on seven slabs, and no other ligand or sort of surface was tested. With two or more ligands on the atom, one search alone can miss a far lower form. "], "members": [{"member": "1", "note": "[surface] + HCOOH → [Mg with 1 HCOO] + HCl.", "r²SCAN+rVV10": -0.17, "HSE06-D3(BJ)": -0.07, "rev-vdW-DF2": -0.13, "RPBE": 0.14, "ωB97M-V": -0.17}, {"member": "2", "note": "[Mg with 1 HCOO] + HCOOH → [Mg with 2 HCOO] + HCl.", "r²SCAN+rVV10": -0.2, "HSE06-D3(BJ)": -0.08, "rev-vdW-DF2": -0.15, "RPBE": 0.15, "ωB97M-V": -0.2}], "agreement": {"margin": 0.03, "all methods but RPBE": {"on_each_member's_sign": {"agree": 2, "disagree": 0}, "on_each_pair's_order": {"agree": 0, "disagree": 0, "too_close_to_tell": 1}}, "all methods": {"on_each_member's_sign": {"agree": 0, "disagree": 2}, "on_each_pair's_order": {"agree": 0, "disagree": 0, "too_close_to_tell": 1}}, "HSE06-D3(BJ) against r²SCAN+rVV10": {"on_each_member's_sign": {"agree": 2, "disagree": 0}, "on_each_pair's_order": {"agree": 0, "disagree": 0, "too_close_to_tell": 1}, "mean_difference": 0.11, "mean_absolute_difference_as_percent_of_the_mean_size": 59.5, "mean_absolute_difference_in_changes_between_members_as_percent_of_their_mean_size": null}, "rev-vdW-DF2 against r²SCAN+rVV10": {"on_each_member's_sign": {"agree": 2, "disagree": 0}, "on_each_pair's_order": {"agree": 0, "disagree": 0, "too_close_to_tell": 1}, "mean_difference": 0.045, "mean_absolute_difference_as_percent_of_the_mean_size": 24.3, "mean_absolute_difference_in_changes_between_members_as_percent_of_their_mean_size": null}, "ωB97M-V against r²SCAN+rVV10": {"on_each_member's_sign": {"agree": 2, "disagree": 0}, "on_each_pair's_order": {"agree": 0, "disagree": 0, "too_close_to_tell": 1}, "mean_difference": 0.0, "mean_absolute_difference_as_percent_of_the_mean_size": 0.0, "mean_absolute_difference_in_changes_between_members_as_percent_of_their_mean_size": null}, "RPBE against r²SCAN+rVV10": {"on_each_member's_sign": {"agree": 0, "disagree": 2}, "on_each_pair's_order": {"agree": 0, "disagree": 0, "too_close_to_tell": 1}, "mean_difference": 0.33, "mean_absolute_difference_as_percent_of_the_mean_size": 178.4, "mean_absolute_difference_in_changes_between_members_as_percent_of_their_mean_size": null}}}, {"quantity": "the energy for the atom to leave with its ligands, in eV", "methods_and_checks": ["A model of a step in thermal atomic layer etching. Materials and reagents are varied systematically, so this pair needn't be a known or workable etch. Each value is the energy of its equation's right side less the left, so a large positive one is a very unfavourable step. What isn't in square brackets is a gas. Each gas is the one written molecule, though some would condense or form dimers, as those of Al and Ga do strongly. Plane-wave PAW DFT, with no zero-point terms. Learned potentials proposed the structures, r²SCAN+rVV10 converged them, and any other method is a single point on those. RPBE has no dispersion term, so can put a state that dispersion binds, as it does a large adsorbed molecule, far too high. This sort missed our check against the temperatures at which chlorosilanes and TiCl₄ begin to etch fluoride powders, which tests only an order. Over 17 cases, the energy of an atom's whole removal from one flat face in r²SCAN+rVV10 put 28 of 38 like pairs (74%) in the measured order, where the mark was 75% and chance gives 50%. Those cases rest on seven slabs, and no other ligand or sort of surface was tested. With two or more ligands on the atom, one search alone can miss a far lower form. "], "members": [{"member": "1", "note": "[Mg with 1 HCOO] → [vacancy] + MgCl(HCOO).", "r²SCAN+rVV10": 3.32, "HSE06-D3(BJ)": 3.36, "rev-vdW-DF2": 2.97, "RPBE": 1.71, "ωB97M-V": 3.35}, {"member": "2", "note": "[Mg with 2 HCOO] → [vacancy] + Mg(HCOO)₂.", "r²SCAN+rVV10": 3.28, "HSE06-D3(BJ)": 3.25, "rev-vdW-DF2": 2.9, "RPBE": 1.43, "ωB97M-V": 3.34}], "agreement": {"margin": 0.03, "all methods but RPBE": {"on_each_member's_sign": {"agree": 2, "disagree": 0}, "on_each_pair's_order": {"agree": 0, "disagree": 0, "too_close_to_tell": 1}}, "all methods": {"on_each_member's_sign": {"agree": 2, "disagree": 0}, "on_each_pair's_order": {"agree": 0, "disagree": 0, "too_close_to_tell": 1}}, "HSE06-D3(BJ) against r²SCAN+rVV10": {"on_each_member's_sign": {"agree": 2, "disagree": 0}, "on_each_pair's_order": {"agree": 1, "disagree": 0}, "mean_difference": 0.005, "mean_absolute_difference_as_percent_of_the_mean_size": 1.1, "mean_absolute_difference_in_changes_between_members_as_percent_of_their_mean_size": 175.0}, "rev-vdW-DF2 against r²SCAN+rVV10": {"on_each_member's_sign": {"agree": 2, "disagree": 0}, "on_each_pair's_order": {"agree": 1, "disagree": 0}, "mean_difference": -0.365, "mean_absolute_difference_as_percent_of_the_mean_size": 11.1, "mean_absolute_difference_in_changes_between_members_as_percent_of_their_mean_size": 75.0}, "ωB97M-V against r²SCAN+rVV10": {"on_each_member's_sign": {"agree": 2, "disagree": 0}, "on_each_pair's_order": {"agree": 0, "disagree": 0, "too_close_to_tell": 1}, "mean_difference": 0.045, "mean_absolute_difference_as_percent_of_the_mean_size": 1.4, "mean_absolute_difference_in_changes_between_members_as_percent_of_their_mean_size": 75.0}, "RPBE against r²SCAN+rVV10": {"on_each_member's_sign": {"agree": 2, "disagree": 0}, "on_each_pair's_order": {"agree": 1, "disagree": 0}, "mean_difference": -1.73, "mean_absolute_difference_as_percent_of_the_mean_size": 52.4, "mean_absolute_difference_in_changes_between_members_as_percent_of_their_mean_size": 600.0}}}, {"quantity": "the energy of the whole removal from this site, in eV", "methods_and_checks": ["A model of a step in thermal atomic layer etching. Materials and reagents are varied systematically, so this pair needn't be a known or workable etch. Each value is the energy of its equation's right side less the left, so a large positive one is a very unfavourable step. What isn't in square brackets is a gas. Each gas is the one written molecule, though some would condense or form dimers, as those of Al and Ga do strongly. Plane-wave PAW DFT, with no zero-point terms. Learned potentials proposed the structures, r²SCAN+rVV10 converged them, and any other method is a single point on those. RPBE has no dispersion term, so can put a state that dispersion binds, as it does a large adsorbed molecule, far too high. This sort missed our check against the temperatures at which chlorosilanes and TiCl₄ begin to etch fluoride powders, which tests only an order. Over 17 cases, the energy of an atom's whole removal from one flat face in r²SCAN+rVV10 put 28 of 38 like pairs (74%) in the measured order, where the mark was 75% and chance gives 50%. Those cases rest on seven slabs, and no other ligand or sort of surface was tested. With two or more ligands on the atom, one search alone can miss a far lower form. "], "members": [{"member": "1", "note": "[surface] + HCOOH → [vacancy] + MgCl(HCOO) + HCl.", "r²SCAN+rVV10": 3.15, "HSE06-D3(BJ)": 3.29, "rev-vdW-DF2": 2.84, "RPBE": 1.85, "ωB97M-V": 3.18}, {"member": "2", "note": "[surface] + 2 HCOOH → [vacancy] + Mg(HCOO)₂ + 2 HCl.", "r²SCAN+rVV10": 2.91, "HSE06-D3(BJ)": 3.11, "rev-vdW-DF2": 2.62, "RPBE": 1.71, "ωB97M-V": 2.96}], "agreement": {"margin": 0.03, "all methods but RPBE": {"on_each_member's_sign": {"agree": 2, "disagree": 0}, "on_each_pair's_order": {"agree": 1, "disagree": 0}}, "all methods": {"on_each_member's_sign": {"agree": 2, "disagree": 0}, "on_each_pair's_order": {"agree": 1, "disagree": 0}}, "HSE06-D3(BJ) against r²SCAN+rVV10": {"on_each_member's_sign": {"agree": 2, "disagree": 0}, "on_each_pair's_order": {"agree": 1, "disagree": 0}, "mean_difference": 0.17, "mean_absolute_difference_as_percent_of_the_mean_size": 5.6, "mean_absolute_difference_in_changes_between_members_as_percent_of_their_mean_size": 25.0}, "rev-vdW-DF2 against r²SCAN+rVV10": {"on_each_member's_sign": {"agree": 2, "disagree": 0}, "on_each_pair's_order": {"agree": 1, "disagree": 0}, "mean_difference": -0.3, "mean_absolute_difference_as_percent_of_the_mean_size": 9.9, "mean_absolute_difference_in_changes_between_members_as_percent_of_their_mean_size": 8.3}, "ωB97M-V against r²SCAN+rVV10": {"on_each_member's_sign": {"agree": 2, "disagree": 0}, "on_each_pair's_order": {"agree": 1, "disagree": 0}, "mean_difference": 0.04, "mean_absolute_difference_as_percent_of_the_mean_size": 1.3, "mean_absolute_difference_in_changes_between_members_as_percent_of_their_mean_size": 8.3}, "RPBE against r²SCAN+rVV10": {"on_each_member's_sign": {"agree": 2, "disagree": 0}, "on_each_pair's_order": {"agree": 1, "disagree": 0}, "mean_difference": -1.25, "mean_absolute_difference_as_percent_of_the_mean_size": 41.3, "mean_absolute_difference_in_changes_between_members_as_percent_of_their_mean_size": 41.7}}}, {"quantity": "the energy of the whole removal from the bulk crystal, in eV", "methods_and_checks": ["A model of a step in thermal atomic layer etching. Materials and reagents are varied systematically, so this pair needn't be a known or workable etch. Each value is the energy of its equation's right side less the left, so a large positive one is a very unfavourable step. What isn't in square brackets is a gas. Each gas is the one written molecule, though some would condense or form dimers, as those of Al and Ga do strongly. Plane-wave PAW DFT, with no zero-point terms. Learned potentials proposed the structures, r²SCAN+rVV10 converged them, and any other method is a single point on those. RPBE has no dispersion term, so can put a state that dispersion binds, as it does a large adsorbed molecule, far too high. This sort missed our check against the temperatures at which chlorosilanes and TiCl₄ begin to etch fluoride powders, which tests only an order. Over 17 cases, the energy of an atom's whole removal from one flat face in r²SCAN+rVV10 put 28 of 38 like pairs (74%) in the measured order, where the mark was 75% and chance gives 50%. Those cases rest on seven slabs, and no other ligand or sort of surface was tested. With two or more ligands on the atom, one search alone can miss a far lower form. "], "members": [{"member": "1", "note": "[Mg's share of the crystal] + HCOOH → MgCl(HCOO) + HCl.", "r²SCAN+rVV10": 2.47, "HSE06-D3(BJ)": 2.6, "rev-vdW-DF2": 2.19, "RPBE": 1.39, "ωB97M-V": 2.49}, {"member": "2", "note": "[Mg's share of the crystal] + 2 HCOOH → Mg(HCOO)₂ + 2 HCl.", "r²SCAN+rVV10": 2.23, "HSE06-D3(BJ)": 2.41, "rev-vdW-DF2": 1.97, "RPBE": 1.25, "ωB97M-V": 2.27}], "agreement": {"margin": 0.03, "all methods but RPBE": {"on_each_member's_sign": {"agree": 2, "disagree": 0}, "on_each_pair's_order": {"agree": 1, "disagree": 0}}, "all methods": {"on_each_member's_sign": {"agree": 2, "disagree": 0}, "on_each_pair's_order": {"agree": 1, "disagree": 0}}, "HSE06-D3(BJ) against r²SCAN+rVV10": {"on_each_member's_sign": {"agree": 2, "disagree": 0}, "on_each_pair's_order": {"agree": 1, "disagree": 0}, "mean_difference": 0.155, "mean_absolute_difference_as_percent_of_the_mean_size": 6.6, "mean_absolute_difference_in_changes_between_members_as_percent_of_their_mean_size": 20.8}, "rev-vdW-DF2 against r²SCAN+rVV10": {"on_each_member's_sign": {"agree": 2, "disagree": 0}, "on_each_pair's_order": {"agree": 1, "disagree": 0}, "mean_difference": -0.27, "mean_absolute_difference_as_percent_of_the_mean_size": 11.5, "mean_absolute_difference_in_changes_between_members_as_percent_of_their_mean_size": 8.3}, "ωB97M-V against r²SCAN+rVV10": {"on_each_member's_sign": {"agree": 2, "disagree": 0}, "on_each_pair's_order": {"agree": 1, "disagree": 0}, "mean_difference": 0.03, "mean_absolute_difference_as_percent_of_the_mean_size": 1.3, "mean_absolute_difference_in_changes_between_members_as_percent_of_their_mean_size": 8.3}, "RPBE against r²SCAN+rVV10": {"on_each_member's_sign": {"agree": 2, "disagree": 0}, "on_each_pair's_order": {"agree": 1, "disagree": 0}, "mean_difference": -1.03, "mean_absolute_difference_as_percent_of_the_mean_size": 43.8, "mean_absolute_difference_in_changes_between_members_as_percent_of_their_mean_size": 41.7}}}]}